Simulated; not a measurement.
{"formula": "Li2RuO3", "space_group": "C2/m", "property": "plasma frequency and Fermi velocity", "method": {"name": "r²SCAN", "program": "The DFT code and BoltzTraP2 26.3.1", "known_error": "In our tests on 28 metals, its plasma frequencies missed the measured ones by 13% in the median and were mostly too high, most of all in the magnets Fe and FeSn, at 1.7 and 2.6 times the measured."}, "notes": ["BoltzTraP2 interpolated the bands from 2112 irreducible k-points. The sums over the Fermi surface are at 300 K, without spin–orbit coupling. The plasma frequency is Drude's, unscreened. All electrons are taken to have one mean free path λ, which isn't calculated. Correlations that make electrons heavier are left out.", "These are the figures of the magnetic order that is given, and can change much with that order.", "The remaining notes are on the crystal's structure and ground state.", "Without a U, r²SCAN can turn an insulating oxide or halide with moments into a metal.", "r²SCAN can give a metal moments that are too large, or that the real one lacks, and can choose the wrong order."], "caution": "Some of these results are doubtful; see the notes after them.", "structure": {"cell": {"a": 5.156, "b": 8.304, "c": 5.193, "beta": 110.02}, "sites": [["Li", "2a", 0, 0, 0], ["Li", "2d", 0, 0.5, 0.5], ["Li", "4g", 0, 0.3327, 0], ["Ru", "4h", 0, 0.1486, 0.5], ["O", "4i", 0.2526, 0, 0.7653], ["O", "8j", 0.2544, 0.1739, 0.2782]], "relaxed_in": "r²SCAN", "starting_structure": "a calculated one from the Materials Project"}, "values": {"plasma_frequency_eV": 0.29, "rms_fermi_velocity_1e5_m_per_s": 1.32, "resistivity_times_mean_free_path_1e-16_ohm_m2": 806, "lowest_plasma_frequency_eV": 0.03, "highest_plasma_frequency_eV": 0.46, "resistivity_times_mean_free_path_along_best_axis_1e-16_ohm_m2": 347, "resistivity_times_mean_free_path_along_worst_axis_1e-16_ohm_m2": null}, "ground_state": {"method": "r²SCAN", "program": "dft", "energy_above_hull_meV_per_atom": 0, "magnetic_order": "antiferromagnetic", "kind_of_order_is_decided_in_this_method": false}, "notes_on_the_results": {"notes": ["The plasma frequency is 0.46 eV along b, 0.22 along a and 0.03 normal to the ab plane, with a root mean square of 0.29. On their own k-mesh, these sums have 0.016 states per eV and atom at the Fermi level.", "The resistivity times λ is 347 × 10⁻¹⁶ Ω m² along b, 1200 along a and 62000 normal to the ab plane, with a harmonic mean of 806. A product of over 999 isn't given as a value, since it is only rough, and the k-mesh's noise can make it far too low.", "A plasma frequency under 0.2 eV may be mostly the k-mesh's noise.", "In this method it has few carriers, whose number rests on a slight overlap of the bands, so these figures are only rough.", "The remaining notes are on the crystal's structure and ground state.", "The magnetic order is undecided, since the lowest states are too close to rank with confidence.", "The ground state leaves out spin–orbit coupling, which is strong on Ru, and can change or remove the moments, and with them the order and any gap."]}, "run_times": {"this_property": ["r²SCAN single point with band energies, 9 runs (24 atoms, 500 k-points, spin-polarised): from 26 s (bands at 278 k-points) to 64 s (bands at 704 k-points) on 16 vCPUs (AMD EPYC), summing to 7.0 min.", "BoltzTraP2, band interpolation and Boltzmann transport, 4 runs (24 atoms, 8 bands): from 6 s (117 irreducible k-points) to 25 s (2,112 irreducible k-points) on 4 vCPUs (AMD EPYC), summing to 43 s.", "Together these used 1.9 vCPU-hours."]}}